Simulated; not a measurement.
{"formula": "Si3N4", "crystal": "β-Si3N4", "space_group": "P6_3/m", "property": "how much a point defect lowers the lattice thermal conductivity", "of": {"defect": "Na on Si's site", "site": "6h (0.1754, 0.406, 0.25)", "charge": -3, "unpaired_electrons": 0, "guest's_distance_from_that_site_in_r²SCAN_Å": 0.15, "masses_amu": {"Na": 23.0, "Si": 28.1}, "1e20_per_cm3_as_percent_of_the_atoms": 0.1}, "series": ["Defects on Si's site in β-Si3N4, at a charge of −3, as scatterers of heat", "Na on Si's site in β-Si3N4, at each charge, as a scatterer of heat", "Na on Si's site in different crystals, at a charge of −3, as a scatterer of heat"], "method": {"programs": "VASP 6.6.1 for the forces, phono3py 4.13 for three-phonon scattering and the Boltzmann equation, FourPhonon 1.3 for four-phonon scattering, and our own scripts for the sum over the three lowest branches, isotope scattering (by Tamura's formula), relaxations, force constants and T-matrix", "steps": ["The defect's spin and starting structure were taken from a separate search of ours in VASP, among several structures. By that search's energies in r²SCAN, set against HSE06's band edges, this is its stable charge for Fermi levels from 2.61 to 5.77 eV above the valence-band top, in a gap of 5.77 eV.", "It was relaxed in r²SCAN in supercells of 84 and 210 sites, and from r²SCAN's structure in HSE06 and in PBEsol in 84, each at that method's own lattice constants, in a uniform background charge. Its distances and stretching constants are given for the large supercell in r²SCAN, and for the small one in the other two.", "In each of those, force constants were calculated for the guest and its first neighbours, and for any far-moved or spin-bearing atoms and their neighbours, by moves of ±0.02 Å, with symmetry used for equivalent atoms. In r²SCAN's small supercell that was done for the nearest 17 atoms, out to about the second neighbours, and every method takes the outer ones' part from there. HSE06 and PBEsol take the change from the small supercell to the large one from r²SCAN. Further out, to about 9 Å, the change in the force constants comes from the defect's strain and the pure crystal's third-order constants.", "Each phonon's rate of scattering is the T-matrix's, which holds to all orders for one defect in an endless crystal (after Mingo and others, 2010). It's averaged over the defect's orientations, multiplied by the concentration, and added to the phonon's other rates. A rate that is given for a frequency is a weighted mean over the phonons within about 12% of it, each scaled to it as the fourth power (or within about 20% and as the square, for the pure crystal's). So near a sharp resonance it can be far from the rate at that very frequency. Mass and bonds interfere, so their separate parts don't add up to the whole. A resonance here is a frequency at which one scattering channel's phase shift rises through an odd multiple of π/2, where that channel scatters as strongly as it can. It may be sharp or very broad, and is counted only if the shift goes on by at least 0.1π before it falls back. The shifts are found with the crystal's spectrum smoothed over about 0.2% of its highest frequency, so a resonance that needs a sharper feature of that spectrum, such as a flat band's edge, isn't counted. In 200 tests on coarser grids of frequencies and wavevectors, 96% gave the same result within 3%. In the others the lowest resonance moved by up to 60%, or was found on only one grid.", "The pure crystal was relaxed in each method, at 0 K and with no thermal expansion. HSE06's was relaxed in r²SCAN with the hybrid's change in the forces and stress added, as found in a supercell of 84 atoms.", "Its harmonic force constants come from moving each atom by ±0.02 Å, in r²SCAN in a supercell of 210 atoms. HSE06's and PBEsol's are those, plus the method's own difference from r²SCAN in 84 atoms. Each supercell has one k-point, away from Γ, and a cutoff of 420 eV. The dipoles' long-range part has VASP's Born charges in PBEsol, and the electronic permittivity in r²SCAN from our DFT code. It's multiplied by 1.01 in HSE06 and 0.93 in PBEsol, as fitted to their distant force constants.", "Its third- and fourth-order constants were fitted to the forces in small, randomly shaken supercells, in r²SCAN and in PBEsol. HSE06 has no fit of its own. It takes r²SCAN's, with the third order multiplied by 1.01, the ratio of the two methods' cubic forces in one shaken supercell.", "The conductivity is the lattice's alone, with three-phonon, four-phonon and natural isotope scattering, and is a mean over directions unless one is named. Relaxation times were summed over a mesh of 1,701 wavevectors, except in the three lowest branches, which our own script summed over 6,000 distinct ones that crowd towards Γ. There the three- and four-phonon rates are interpolated, with the three-phonon ones near Γ calculated on meshes two and four times as fine. For longer waves than were calculated, both are taken to fall as the square of the frequency. What the full solution of the Boltzmann equation adds to the relaxation times' result was taken from a mesh of 275 wavevectors, and the tunnelling between branches was added."], "known_error": "This method missed our pass mark against measurements at 300 K. For 11 impurities that give few free carriers, r²SCAN's added thermal resistivity is typically off by a factor of 1.6, either way, where the mark was 1.5. The worst three are off by 2.5 to 3, and the conductivity itself typically by 22%. Of 21 pairs of their samples that differ clearly, 15 are in the right order. A twelfth impurity gave no result. It's much worse for dopants that give free carriers. For five in Si, 3C-SiC and GaN, the measured added resistivity is typically four times r²SCAN's, and can be far more, probably because the carriers' own scattering is left out. So these values aren't those of a crystal with that many free carriers. The change in the force constants is cut off beyond the nearest atoms, in every method alike. Against r²SCAN's own forces for a frozen sound wave, on ten dopants, that put the bonds' part of the scattering off by about 10% in the middle of the acoustic band, and by a typical factor of 1.5 (2.7 at worst) at the lowest frequencies tested, either way. Against published calculations of 12 defects, r²SCAN's added resistivity is within 40% for nine. For three shallow dopants it's about two to four times smaller than theirs, which we haven't explained."}, "results": {"r²SCAN": {"mean_conductivity_at_300_K_without_free_carriers_W_per_m_K": {"pure": 208, "1e17 per cm³": 207, "1e18 per cm³": 199, "1e19 per cm³": 150, "1e20 per cm³": 69.0, "1e21 per cm³": 26.7}, "defects_per_cm3_that_lower_it_by": {"a tenth": 2.4e+18, "half": 3.5e+19}, "with_1e20_defects_per_cm3": {"fall_at_300_K_percent": 67, "added_thermal_resistivity_at_300_K_m_K_per_kW": 9.7, "conductivity_at_300_K_with_part_of_the_scattering_W_per_m_K": {"the change of mass alone": 205, "the change of the bonds alone": 67.3}, "other_conductivities_W_per_m_K": {"across c, at 300 K": {"pure": 143, "with_defects": 54.0}, "along c, at 300 K": {"pure": 337, "with_defects": 99.1}, "at 200 K": {"pure": 395, "with_defects": 99.1}, "at 400 K": {"pure": 137, "with_defects": 55.2}, "at 600 K": {"pure": 80.8, "with_defects": 40.9}, "with boundaries that limit free paths to 20 nm, at 300 K": {"pure": 25.1, "with_defects": 15.1}, "with boundaries that limit free paths to 100 nm, at 300 K": {"pure": 66.8, "with_defects": 25.3}, "with boundaries that limit free paths to 1000 nm, at 300 K": {"pure": 143, "with_defects": 38.8}}, "below_which_half_of_the_heat_is_carried_by_relaxation_times_at_300_K": {"frequency_THz": {"pure": 5.0}, "free_path_nm": {"pure": 260}}, "mean_scattering_rates_of_phonons_at_300_K_per_ns": {"2 THz": {"by_the_defects": 4.1, "by_their_mass_alone": 0.0042, "by_their_bonds_alone": 4.4, "in_the_pure_crystal": 5.8}, "3 THz": {"by_the_defects": 66, "by_their_mass_alone": 0.028, "by_their_bonds_alone": 82, "in_the_pure_crystal": 13}, "4 THz": {"by_the_defects": 230, "by_their_mass_alone": 0.07, "by_their_bonds_alone": 240, "in_the_pure_crystal": 17}, "6 THz": {"by_the_defects": 300, "by_their_mass_alone": 0.44, "by_their_bonds_alone": 290, "in_the_pure_crystal": 37}, "8 THz": {"by_the_defects": 220, "by_their_mass_alone": 1.7, "by_their_bonds_alone": 220, "in_the_pure_crystal": 52}, "12 THz": {"by_the_defects": 170, "by_their_mass_alone": 2.5, "by_their_bonds_alone": 180, "in_the_pure_crystal": 86}}}, "lowest_resonance": {"frequency_THz": 4.1}, "the_guest's_neighbours": [{"to": "2 N", "distance_Å": 2.05, "stretching_constant_eV_per_Å2": 8.7}, {"to": "1 N", "distance_Å": 2.07, "stretching_constant_eV_per_Å2": 8.1}, {"to": "1 N", "distance_Å": 2.08, "stretching_constant_eV_per_Å2": 7.7}], "Si's_neighbours_in_the_pure_crystal": [{"to": "4 N", "distance_Å": 1.73, "stretching_constant_eV_per_Å2": 15.8}], "principal_stiffnesses_against_moving_that_atom_alone_eV_per_Å2": {"Na": [9.6, 12.4, 15.8], "Si in the pure crystal": [33.6, 36.5, 38.8]}}, "HSE06": {"mean_conductivity_at_300_K_without_free_carriers_W_per_m_K": {"pure": 207, "1e17 per cm³": 206, "1e18 per cm³": 198, "1e19 per cm³": 150, "1e20 per cm³": 68.8, "1e21 per cm³": 26.8}, "defects_per_cm3_that_lower_it_by": {"a tenth": 2.4e+18, "half": 3.5e+19}, "with_1e20_defects_per_cm3": {"fall_at_300_K_percent": 67, "added_thermal_resistivity_at_300_K_m_K_per_kW": 9.7, "conductivity_at_300_K_with_part_of_the_scattering_W_per_m_K": {"the change of mass alone": 204, "the change of the bonds alone": 67.1}, "other_conductivities_W_per_m_K": {"across c, at 300 K": {"pure": 143, "with_defects": 53.9}, "along c, at 300 K": {"pure": 336, "with_defects": 98.7}, "at 200 K": {"pure": 391, "with_defects": 98.4}, "at 400 K": {"pure": 137, "with_defects": 55.2}, "at 600 K": {"pure": 81.0, "with_defects": 41.0}, "with boundaries that limit free paths to 20 nm, at 300 K": {"pure": 25.3, "with_defects": 15.2}, "with boundaries that limit free paths to 100 nm, at 300 K": {"pure": 67.2, "with_defects": 25.4}, "with boundaries that limit free paths to 1000 nm, at 300 K": {"pure": 143, "with_defects": 38.9}}, "below_which_half_of_the_heat_is_carried_by_relaxation_times_at_300_K": {"frequency_THz": {"pure": 5.0}, "free_path_nm": {"pure": 260}}, "mean_scattering_rates_of_phonons_at_300_K_per_ns": {"2 THz": {"by_the_defects": 4.0, "by_their_mass_alone": 0.0042, "by_their_bonds_alone": 4.3, "in_the_pure_crystal": 6.0}, "3 THz": {"by_the_defects": 68, "by_their_mass_alone": 0.028, "by_their_bonds_alone": 85, "in_the_pure_crystal": 13}, "4 THz": {"by_the_defects": 230, "by_their_mass_alone": 0.07, "by_their_bonds_alone": 230, "in_the_pure_crystal": 17}, "6 THz": {"by_the_defects": 300, "by_their_mass_alone": 0.45, "by_their_bonds_alone": 290, "in_the_pure_crystal": 37}, "8 THz": {"by_the_defects": 220, "by_their_mass_alone": 1.7, "by_their_bonds_alone": 220, "in_the_pure_crystal": 53}, "12 THz": {"by_the_defects": 180, "by_their_mass_alone": 2.4, "by_their_bonds_alone": 180, "in_the_pure_crystal": 86}}}, "lowest_resonance": {"frequency_THz": 4.0}, "the_guest's_neighbours": [{"to": "2 N", "distance_Å": 2.05, "stretching_constant_eV_per_Å2": 8.6}, {"to": "2 N", "distance_Å": 2.07, "stretching_constant_eV_per_Å2": 7.8}], "Si's_neighbours_in_the_pure_crystal": [{"to": "4 N", "distance_Å": 1.73, "stretching_constant_eV_per_Å2": 16.1}], "principal_stiffnesses_against_moving_that_atom_alone_eV_per_Å2": {"Na": [9.2, 12.2, 15.6], "Si in the pure crystal": [33.9, 37.0, 39.3]}}, "PBEsol": {"mean_conductivity_at_300_K_without_free_carriers_W_per_m_K": {"pure": 165, "1e17 per cm³": 164, "1e18 per cm³": 158, "1e19 per cm³": 120, "1e20 per cm³": 54.6, "1e21 per cm³": 20.7}, "defects_per_cm3_that_lower_it_by": {"a tenth": 2.5e+18, "half": 3.6e+19}, "with_1e20_defects_per_cm3": {"fall_at_300_K_percent": 67, "added_thermal_resistivity_at_300_K_m_K_per_kW": 12, "conductivity_at_300_K_with_part_of_the_scattering_W_per_m_K": {"the change of mass alone": 163, "the change of the bonds alone": 53.3}, "other_conductivities_W_per_m_K": {"across c, at 300 K": {"pure": 113, "with_defects": 42.1}, "along c, at 300 K": {"pure": 267, "with_defects": 79.6}, "at 200 K": {"pure": 306, "with_defects": 75.1}, "at 400 K": {"pure": 110, "with_defects": 44.4}, "at 600 K": {"pure": 65.5, "with_defects": 33.3}, "with boundaries that limit free paths to 20 nm, at 300 K": {"pure": 23.3, "with_defects": 14.1}, "with boundaries that limit free paths to 100 nm, at 300 K": {"pure": 59.0, "with_defects": 22.8}, "with boundaries that limit free paths to 1000 nm, at 300 K": {"pure": 118, "with_defects": 33.2}}, "below_which_half_of_the_heat_is_carried_by_relaxation_times_at_300_K": {"frequency_THz": {"pure": 4.9}, "free_path_nm": {"pure": 210}}, "mean_scattering_rates_of_phonons_at_300_K_per_ns": {"2 THz": {"by_the_defects": 8.7, "by_their_mass_alone": 0.0051, "by_their_bonds_alone": 9.8, "in_the_pure_crystal": 7.8}, "3 THz": {"by_the_defects": 140, "by_their_mass_alone": 0.031, "by_their_bonds_alone": 190, "in_the_pure_crystal": 17}, "4 THz": {"by_the_defects": 170, "by_their_mass_alone": 0.076, "by_their_bonds_alone": 160, "in_the_pure_crystal": 21}, "6 THz": {"by_the_defects": 290, "by_their_mass_alone": 0.54, "by_their_bonds_alone": 280, "in_the_pure_crystal": 45}, "8 THz": {"by_the_defects": 220, "by_their_mass_alone": 1.8, "by_their_bonds_alone": 220, "in_the_pure_crystal": 66}, "12 THz": {"by_the_defects": 170, "by_their_mass_alone": 2.8, "by_their_bonds_alone": 180, "in_the_pure_crystal": 110}}}, "lowest_resonance": {"frequency_THz": 3.5}, "the_guest's_neighbours": [{"to": "2 N", "distance_Å": 2.05, "stretching_constant_eV_per_Å2": 8.2}, {"to": "1 N", "distance_Å": 2.07, "stretching_constant_eV_per_Å2": 7.6}, {"to": "1 N", "distance_Å": 2.09, "stretching_constant_eV_per_Å2": 7.1}], "Si's_neighbours_in_the_pure_crystal": [{"to": "4 N", "distance_Å": 1.74, "stretching_constant_eV_per_Å2": 15.6}], "principal_stiffnesses_against_moving_that_atom_alone_eV_per_Å2": {"Na": [8.2, 11.8, 14.9], "Si in the pure crystal": [31.8, 35.1, 37.2]}}}, "agreement": "At 300 K, 1e20 of these defects per cm³ lower the mean conductivity by 67% in r²SCAN, 67% in HSE06 and 67% in PBEsol. So the methods roughly agree on the added resistivity, whose largest value is 1.26 times the smallest. Beside that of the Si that it replaces, the guest's mean stiffness is 65% lower in r²SCAN, 66% lower in HSE06 and 66% lower in PBEsol. In every method the change of the bonds alone scatters more than that of mass. The lowest resonance is at 4.1 THz in r²SCAN, 4.0 THz in HSE06 and 3.5 THz in PBEsol.", "structure": {"host": {"cell_in_Å": {"r²SCAN": {"a": 7.605, "c": 2.906}, "HSE06": {"a": 7.598, "c": 2.902}, "PBEsol": {"a": 7.626, "c": 2.911}}, "sites_in_r²SCAN": [["Si", "6h", 0.1754, 0.406, 0.25], ["N", "2c", 0.3333, 0.6667, 0.25], ["N", "6h", 0.3303, 0.299, 0.25]], "starting_structure": "a measured one from the Crystallography Open Database"}, "the_guest's_place_in_r²SCAN_as_fractions_of_the_cell": [0.155, 0.403, 0.25], "nearby_atoms_in_r²SCAN_in_Å_from_the_guest_with_x_along_a_and_y_in_the_plane_of_a_and_b": [["Na", 0.0, 0.0, 0.0], ["N", -0.91, -0.47, 1.78], ["N", -0.91, -0.47, -1.78], ["N", 1.92, -0.76, 0.0], ["N", 0.4, 2.04, 0.0], ["Si", 0.11, 0.0, -2.93], ["Si", 0.11, 0.0, 2.93], ["Si", -1.02, 2.81, 0.0], ["Si", -2.12, -1.5, 1.5], ["N", -2.44, 1.76, 0.0], ["Si", -2.12, -1.5, -1.5], ["Si", 1.95, 2.47, 0.0], ["Si", 2.58, -1.14, 1.43], ["Si", 2.58, -1.14, -1.43], ["N", -2.08, -2.43, 0.0]]}, "notes": {"on all the methods": ["These values are for this defect alone, spread at random, with no clusters or precipitates. The higher concentrations may be far more than the crystal can dissolve.", "A charged defect comes with free carriers or with other defects that balance its charge, and their own scattering is left out, as is any heat that carriers conduct. For a shallow dopant, the free carriers can scatter more than the dopant does.", "The charge's pull on the ions is included only within the supercell. In 16 tests in r²SCAN, carrying it on to 11 Å by Coulomb's law typically raised the added resistivity by about 10% (from −4 to +21%), so it's probably a little low here, unless other charges screen that pull. The rates at the lowest frequencies typically rose by half, and at most nearly threefold, while some others fell. In 56 more tests it moved the lowest resonance by over 10% in about a tenth, and at most by a factor of two.", "In r²SCAN the defect has less symmetry in the small supercell than in the large one. So where HSE06 and PBEsol split neighbours or stiffnesses that are alike in r²SCAN, that's probably their small supercell's doing.", "Spin–orbit coupling is left out.", "In r²SCAN, the added resistivity at 1e20 per cm³ changes by 1.4% without the finest mesh of wavevectors, by relaxation times, and by 4% if the second neighbours' own force constants come from the strain alone.", "Our conductivity of pure β-Si3N4 is about twice the measured one in r²SCAN and HSE06, and 1.5 times in PBEsol. Li and others (1999) found 69 W/(m K) across c and 180 along it, in single grains of a ceramic, and Tatsumi, Togo and Tanaka (arXiv:1612.08480), who quote that, calculated nearly the same. We haven't explained the gap, though fresh force constants in PBEsol gave our own value again within 5%. So our conductivities, and the shares by which defects lower them, may be much too high.", "The pure crystal's own force constants and scattering rates were calculated once beforehand, in 600 core-hours, which the runs below leave out.", "VASP prints its BRMIX warning once in a charged cell's first, rough run, since that starts from neutral atoms' density. That one is harmless."]}, "run_times": ["r²SCAN relaxation in VASP (84 atoms): 644 s on 16 vCPUs (AMD EPYC).", "r²SCAN force constants in VASP, 3 runs (84 atoms): 1,071 to 2,240 s each on 16 vCPUs (AMD EPYC).", "the change in the force constants, and the supercell's stability, 4 runs: 2 to 3 s each on 4 vCPUs (AMD EPYC, Intel Xeon).", "r²SCAN relaxation in VASP, 2 runs (210 atoms): 486 to 1,815 s each on 32 vCPUs (Intel Xeon).", "r²SCAN force constants in VASP, 6 runs (210 atoms): 979 to 1,518 s each on 32 vCPUs (AMD EPYC, Intel Xeon).", "the T-matrix, and the Boltzmann equation in phono3py, 3 runs: 216 to 279 s each on 16 vCPUs (AMD EPYC).", "the scattering's phase shifts, for any resonances, 3 runs: 69 to 88 s each on 16 vCPUs (AMD EPYC, Intel Xeon).", "HSE06 relaxation in VASP (84 atoms): 561 s on 16 vCPUs (AMD EPYC).", "HSE06 force constants in VASP, 5 runs (84 atoms): 872 to 2,705 s each on 16 vCPUs (AMD EPYC).", "PBEsol relaxation in VASP (84 atoms): 296 s on 16 vCPUs (AMD EPYC).", "PBEsol force constants in VASP (84 atoms): 1,449 s on 16 vCPUs (Intel Xeon)."]}